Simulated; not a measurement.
{"formula": "Ba3WO6", "space_group": "Fm-3m", "property": "lattice thermal conductivity", "of": {"temperature_K": 300}, "method": {"name": "harmonic phonons by finite displacements in r²SCAN", "program": "Our DFT code for the forces and phonopy 4.13 for the interpolation, with our own scripts for the force constants and sums", "known_error": "In our tests of r²SCAN, 11 of 136 crystals with a measured structure had an imaginary mode, and in 7 crystals whose lowest mode was at 20i to 73i cm⁻¹, VASP's lay within 9 cm⁻¹ of it."}, "notes": ["The values leave out spin–orbit coupling.", "The remaining notes are on the crystal's structure and ground state.", "A real form can lie above another if it is made at high pressure or temperature. DFT can also misrank two forms, as r²SCAN puts rutile above anatase, and hcp Co above bcc.", "In a wide-gap oxide of Ti, V, Nb, Ta, Mo or W, the gap in r²SCAN is typically 0 to 15% below the measured edge of absorption, by our tests."], "caution": "Some of these results are doubtful; see the notes after them.", "structure": {"cell": {"a": 8.852}, "sites": [["Ba", "4a", 0, 0, 0], ["Ba", "8c", 0.25, 0.25, 0.25], ["W", "4b", 0.5, 0.5, 0.5], ["O", "24e", 0.2831, 0, 0]], "relaxed_in": "r²SCAN", "starting_structure": "a calculated one from the Materials Project"}, "values": {"conductivity_W_per_m_K": null}, "ground_state": {"method": "r²SCAN", "program": "our DFT code", "energy_above_hull_meV_per_atom": 106, "magnetic_order": "none"}, "notes_on_the_results": {"notes": ["No conductivity was calculated, since the Boltzmann equation needs every phonon to be real.", "There are imaginary modes at 6 of the 6 wavevectors that were calculated. The lowest calculated mode is 173i cm⁻¹ at Γ. It has 100% of its kinetic energy on O. O moves furthest. So the crystal would distort at 0 K, unless zero-point motion prevents it. Heat can make such a structure stable, which harmonic phonons can't show.", "The remaining notes are on the crystal's structure and ground state.", "The crystal lies 106 meV per atom above another structure of this formula, one built by analogy with a form of Sr₃WO₆, in space group P1."]}, "run_times": {"this_property": ["Our DFT code, r²SCAN single point, 5 runs (10 atoms, 128 k-points): 8 to 25 s each on 4 vCPUs (AMD EPYC), summing to 93 s.", "Our DFT code, r²SCAN single point, 20 runs: from 12 s (20 atoms, 64 k-points) to 31 s (40 atoms, 32 k-points) on 16 vCPUs, summing to 6.8 min.", "Our DFT code, r²SCAN DFPT permittivity and Born charges with their ground state (10 atoms, 4×4×4 k-mesh, 4×4×4 k-mesh for the density and further k-points of its own for the field's response): 19 s on 4 vCPUs (AMD EPYC).", "phonopy, phonon spectrum and thermal properties from given force constants (10 atoms): 3 s on 4 vCPUs (AMD EPYC).", "phonopy, phonon density of states from given force constants (10 atoms): 3 s on 4 vCPUs (AMD EPYC).", "Together these used 2.0 vCPU-hours."]}}